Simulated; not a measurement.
{"formula": "CH7N7O4", "space_group": "P-1", "property": "orbital make-up of the electronic states", "method": {"name": "r²SCAN+rVV10, with Löwdin's projections of the states", "program": "our DFT code", "known_error": "In our tests on 61 crystals, our DFT code and VASP agreed within 0.05 eV on a centre and 1 point on a share nine times in ten, but another choice of orbitals often changes a share by 10 to 60% of itself, and typically moves a centre by 0.1 eV, or by 0.3 for an early metal's d and 0.7 for a metal's p."}, "notes": ["Our DFT code projects the states on free atoms' orbitals, made orthogonal by Löwdin's method, and our own script averages over energy, so counts and shares are approximate.", "A shell's centre is the mean energy of the middle 80% of its filled states, over all its element's atoms, and its marks are the means around their 10% and 90% points. Its count includes its share of the bonds, so a formally empty shell has one too.", "Energies are from the valence-band top, and states are counted down to −12 eV. A shell may have gaps between its marks, so its centre is a mean and needn't be a level. Weight in a distant band can pull a mark far out, and the centre too.", "The shares of the highest filled and the lowest empty state are means over any states that are degenerate with them. Those within 0.3 eV can differ, since a flatter band nearby can outweigh that state.", "The rest of the states lies in shells that aren't named, such as most elements' outer s, or in no orbital, as between the atoms.", "The remaining notes are on the crystal's structure and ground state.", "In a crystal of molecules, the gap in r²SCAN+rVV10 was typically 35 to 45% narrower than by G₀W₀ in our tests."], "caution": "Some of these results are doubtful; see the notes after them.", "values": {"filled_shells": {"C 2p": {"electrons_per_atom": 1.8, "centre_eV": -6.09, "lower_mark_eV": -9.0, "upper_mark_eV": -4.2}, "H 1s": {"electrons_per_atom": 0.5, "centre_eV": -7.31, "lower_mark_eV": -10.0, "upper_mark_eV": -4.2}, "O 2p": {"electrons_per_atom": 4.4, "centre_eV": -3.43, "lower_mark_eV": -8.5, "upper_mark_eV": -1.0}, "N 2p": {"electrons_per_atom": 3.2, "centre_eV": -5.04, "lower_mark_eV": -9.1, "upper_mark_eV": -0.4}}, "shares_within_0.3_eV_of_the_valence_band_top_percent": {"N 2p": 90, "O 2p": 4, "H 1s": 4, "the rest": 2}, "shares_within_0.3_eV_of_the_conduction_band_bottom_percent": {"O 2p": 57, "N 2p": 39, "the rest": 3}, "shares_of_the_highest_filled_state_percent": {"N 2p": 90, "O 2p": 4, "H 1s": 4, "the rest": 1}, "shares_of_the_lowest_empty_state_percent": {"O 2p": 57, "N 2p": 39, "H 1s": 1, "the rest": 3}}, "structure": {"cell": {"a": 6.975, "b": 7.089, "c": 8.273, "alpha": 106.44, "beta": 94.42, "gamma": 117.6}, "sites": [["C", "2i", 0.1842, 0.2622, 0.05], ["H", "2i", 0.0591, 0.7423, 0.83], ["H", "2i", 0.1041, 0.7498, 0.0418], ["H", "2i", 0.1616, 0.2444, 0.8005], ["H", "2i", 0.2458, 0.2757, 0.2998], ["H", "2i", 0.3944, 0.244, 0.8983], ["H", "2i", 0.3769, 0.5883, 0.7194], ["H", "2i", 0.4891, 0.1323, 0.2082], ["O", "2i", 0.1391, 0.2626, 0.5155], ["O", "2i", 0.1543, 0.7602, 0.6208], ["O", "2i", 0.3647, 0.8009, 0.1977], ["O", "2i", 0.4227, 0.7445, 0.4364], ["N", "2i", 0.0005, 0.2741, 0.0639], ["N", "2i", 0.0479, 0.7549, 0.4923], ["N", "2i", 0.1168, 0.7708, 0.3452], ["N", "2i", 0.2512, 0.2468, 0.9039], ["N", "2i", 0.3132, 0.7727, 0.3337], ["N", "2i", 0.3003, 0.2663, 0.1885], ["N", "2i", 0.4985, 0.731, 0.8175]], "relaxed_in": "r²SCAN+rVV10", "starting_structure": "a measured one from the Crystallography Open Database"}, "ground_state": {"method": "r²SCAN+rVV10", "program": "our DFT code", "energy_above_hull_meV_per_atom": 482, "magnetic_order": "none"}, "notes_on_the_results": {"notes": ["What a shell has below the lowest energy that is counted, as in the 2s bands of N, O and F, is left out, so its count can be short. That limit may run through a band here, so the marks and centres of H 1s may depend on it.", "The remaining notes are on the crystal's structure and ground state.", "Its volume ends 8% smaller than in the measured structure from which it began. The calculation leaves out thermal and zero-point expansion."]}, "run_times": {"this_property": ["Our DFT code, r²SCAN+rVV10 single point with density of states (38 atoms, 100 k-points, 800-point k-mesh for the density of states): 80 s on 16 vCPUs (AMD EPYC)."]}}